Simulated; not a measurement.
{"formula": "LiIO3", "space_group": "P6_3", "property": "relaxed structure and ground state", "method": {"name": "r²SCAN+rVV10", "program": "dft", "spin_orbit_shift_from": {"band gap": "r²SCAN+rVV10+SOC", "formation energy": "r²SCAN+rVV10+SOC"}, "in_general": "The crystal is relaxed with density functional theory in a plane-wave PAW code, using r²SCAN+rVV10, with spin. That is r²SCAN, a meta-GGA functional, with the nonlocal rVV10 term for dispersion forces. DFT starts from a learned potential's guess (PET-MAD or PET-OMat) where that lies near the starting structure, and from the starting structure too where the guess goes far. A few collinear magnetic orders are tried wherever a moment survives, and the relaxation keeps the starting symmetry unless such an order lowers it. All this is at 0 K, for perfectly ordered crystals, without zero-point energy, spin–orbit coupling or a Hubbard U."}, "values": {"volume_Å3_per_atom": 12.92, "density_g_per_cm3": 4.67, "formation_energy_eV_per_atom": -1.052, "cohesive_energy_eV_per_atom": 3.38, "band_gap_eV": 4.14, "least_direct_gap_eV": 4.26, "formation_energy_with_spin_orbit_eV_per_atom": -1.039, "band_gap_with_spin_orbit_eV": 4.06, "magnetic_order": "none"}, "structure": {"cell": {"a": 5.436, "c": 5.05}, "sites": [["Li", "2a", 0, 0, 0], ["I", "2b", "1/3", "2/3", 0.0685], ["O", "6c", 0.0909, 0.7507, 0.2401]], "relaxed_in": "r²SCAN+rVV10", "starting_structure": "a measured one from the Crystallography Open Database", "before_relaxation": {"space_group": "P6_3", "cell": {"a": 5.478, "c": 5.17}, "sites": [["Li", "2a", 0, 0, 0], ["I", "2b", "1/3", "2/3", 0.089], ["O", "6c", 0.094, 0.7515, 0.2542]]}}, "measured": ["Measured at an unlisted temperature: a = 5.478 Å and c = 5.170 Å (Acta Crystallographica 21, 841, 1966; COD 2310421). The relaxed volume is 3.8% smaller. In the measured cell, the relaxed fractional coordinates put every atom within 0.07 Å of its measured place."], "notes_on_the_results": {"notes": ["Relaxed LiIO₃: space group P6_3, 10 atoms in the primitive cell, 12.92 Å³ per atom, 4.67 g/cm³", "Neighbours: Li has 6 O (3 at 2.05 and 3 at 2.12 Å) [LiO₆ octahedron, angles 86 to 93°]. I has 3 O at 1.82 Å [IO₃ trigonal pyramid]. O has 1 I at 1.82 Å and 2 Li at 2.05 and 2.12 Å. The shortest Li–Li distance is 2.52 Å.", "Formation energy: −1.052 eV per atom, from bcc Li (space group Im-3m), solid I₂ (space group Cmce) and O₂ molecules.", "Magnetism: no moments survive from a start with parallel spins.", "Band gap (r²SCAN+rVV10): 4.14 eV, indirect, from a point near k = (0.24, 0.06, 0) to K. The least direct gap is 4.26 eV, at a point near k = (0.33, 0.33, 0.06). Here k is in the reciprocal axes of the conventional cell.", "Band gap in r²SCAN+rVV10, with spin–orbit coupling: 4.06 eV, against 4.14 eV without it. With it the least direct gap is 4.11 eV.", "In r²SCAN+rVV10 the coupling raises the formation energy by 0.013 eV per atom, to −1.039."]}, "run_times": {"this_calculation": ["r²SCAN+rVV10 single point, 3 runs (10 atoms): from 8 s (4×4×4 k-mesh) to 28 s (5×5×5 k-mesh, spin-polarised) on 4 vCPUs (Intel Xeon), summing to 48 s.", "r²SCAN+rVV10 relaxation (10 atoms, 5×5×5 k-mesh, 6 steps): 44 s on 4 vCPUs (Intel Xeon).", "r²SCAN+rVV10 single point with band energies, 3 runs (10 atoms, 5×5×5 k-mesh): from 13 s (bands at 44 k-points) to 16 s (bands at 74 k-points) on 4 vCPUs (Intel Xeon), summing to 44 s.", "r²SCAN+rVV10+SOC single point with band energies (10 atoms, 4×4×4 k-mesh, bands at 13 k-points): 17 s on 16 vCPUs (AMD EPYC).", "Together these used 14 vCPU-minutes."]}}